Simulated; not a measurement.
{"formula": "NdAu3Al7", "space_group": "R-3c", "property": "Bader charges", "method": {"name": "r²SCAN, with Bader's analysis of the density", "program": "our DFT code", "known_error": "In our tests on ten compounds of lanthanides with 4f in the core, our DFT code's charge on the lanthanide was 0.03 to 0.08 e higher than VASP's, and no other element's differed by more."}, "notes": ["A Bader charge is not an oxidation state: in a salt it's usually smaller, and in an alloy it also counts how the atoms share the space.", "Our own script averages the atoms' charges, and gives any maximum of the density on a bond between two like atoms of a non-metal or metalloid to those atoms.", "Electrons between the atoms, as in an electride, count as an atom's unless the density has a maximum there.", "The values leave out spin–orbit coupling.", "The remaining notes are on the crystal's structure and ground state.", "Nd is calculated as trivalent, with its 4f electrons held in the core, so their moment and levels are left out. Its PAW file is pslibrary's, regenerated with an added f projector that was set by agreement with VASP.", "The ground state's values with spin–orbit coupling are our DFT code's without it, plus the changes that VASP finds in r²SCAN, since our DFT code can't add it with our PAW files that hold 4f electrons in the core."], "structure": {"cell": {"a": 8.111, "c": 21.089}, "sites": [["Nd", "6b", 0, 0, 0], ["Au", "18e", 0.3225, 0, 0.25], ["Al", "6a", 0, 0, 0.25], ["Al", "36f", 0.0099, 0.2041, 0.1371]], "relaxed_in": "r²SCAN", "starting_structure": "a measured one from the Crystallography Open Database"}, "values": {"mean_charges_e": {"Nd": 1.53, "Au": -3.53, "Al": 1.3}, "mean_basin_volumes_Å3": {"Nd": 19.4, "Au": 35.5, "Al": 10.6}}, "ground_state": {"method": "r²SCAN", "program": "our DFT code", "energy_above_hull_meV_per_atom": 14, "magnetic_order_without_4f_moments": "none"}, "run_times": {"this_property": ["Our DFT code, r²SCAN single point with Bader charges (22 atoms, 6×6×6 k-mesh): 20 s on 16 vCPUs (AMD EPYC)."]}}